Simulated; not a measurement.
{"series": "Responses to fields and strains: HfO2 with n Al on cation sites and n Nb on cation sites, in a cell of 32 formula units, stress-free", "what_changes": "the number n", "about": "These values are gathered from the members' own records, and the series may have further members that aren't given here. A pair of members is compared in the methods that have both. The methods disagree on it if two put it in opposite orders, each by more than any stated margin, and it's otherwise too close to tell if one is within that margin. Signs are counted likewise. A percentage is null where the mean size is within the margin. Agreement between methods doesn't show that they're right.", "quantities": [{"quantity": "the polar phase's mean static permittivity", "methods_and_checks": ["DFT, for one domain at 0 K, from structures that the learned potential PET-MAD proposed. Each functional has its own relaxations. Against measurements, the static permittivity of stress-free cells in r²SCAN+rVV10 had errors of −31 to +145% (8 values) in HfO2 and its alloys and −11 to +27% (6 values) in ZrO2 and its alloys."], "members": [{"member": "n = 0 (Hf32O64)", "r²SCAN+rVV10": 20.9, "r²SCAN": 21.6, "PBEsol": 22.3, "LDA": 21.1, "HSE06": 20.8}, {"member": "n = 1 (Hf30AlNbO64)", "r²SCAN+rVV10": 21.8, "r²SCAN": 22.6, "PBEsol": 23.1, "LDA": 21.8, "HSE06": 21.9}, {"member": "n = 2 (Hf28Al2Nb2O64)", "r²SCAN+rVV10": 22.2, "r²SCAN": 23.3, "PBEsol": 23.5, "LDA": 22.1, "HSE06": 22.8}, {"member": "n = 4 (Hf24Al4Nb4O64)", "r²SCAN+rVV10": 24.5, "PBEsol": 25.5, "LDA": 23.5}], "agreement": {"margin": 0.2, "all methods": {"on_each_member's_sign": {"agree": 4, "disagree": 0}, "on_each_pair's_order": {"agree": 6, "disagree": 0}}, "PBEsol against r²SCAN+rVV10": {"on_each_member's_sign": {"agree": 4, "disagree": 0}, "on_each_pair's_order": {"agree": 6, "disagree": 0}, "mean_difference": 1.25, "mean_absolute_difference_as_percent_of_the_mean_size": 5.6, "mean_absolute_difference_in_changes_between_members_as_percent_of_their_mean_size": 10.7}, "LDA against r²SCAN+rVV10": {"on_each_member's_sign": {"agree": 4, "disagree": 0}, "on_each_pair's_order": {"agree": 6, "disagree": 0}, "mean_difference": -0.225, "mean_absolute_difference_as_percent_of_the_mean_size": 1.5, "mean_absolute_difference_in_changes_between_members_as_percent_of_their_mean_size": 33.0}, "r²SCAN against r²SCAN+rVV10": {"on_each_member's_sign": {"agree": 3, "disagree": 0}, "on_each_pair's_order": {"agree": 3, "disagree": 0}, "mean_difference": 0.867, "mean_absolute_difference_as_percent_of_the_mean_size": 4.0, "mean_absolute_difference_in_changes_between_members_as_percent_of_their_mean_size": 30.8}, "HSE06 against r²SCAN+rVV10": {"on_each_member's_sign": {"agree": 3, "disagree": 0}, "on_each_pair's_order": {"agree": 3, "disagree": 0}, "mean_difference": 0.2, "mean_absolute_difference_as_percent_of_the_mean_size": 1.2, "mean_absolute_difference_in_changes_between_members_as_percent_of_their_mean_size": 53.8}}}, {"quantity": "the polar phase's e33, in C/m²", "methods_and_checks": ["DFT, for one domain at 0 K, from structures that the learned potential PET-MAD proposed. Each functional has its own relaxations. Signs are for an axis along the polarisation, as counted from the fluorite structure. This quantity wasn't checked against measurements in HfO2 or ZrO2."], "members": [{"member": "n = 0 (Hf32O64)", "r²SCAN+rVV10": -1.4, "r²SCAN": -1.27, "PBEsol": -1.34, "LDA": -1.47, "HSE06": -1.3}, {"member": "n = 1 (Hf30AlNbO64)", "r²SCAN+rVV10": -1.49, "r²SCAN": -1.41, "PBEsol": -1.43, "LDA": -1.54, "HSE06": -1.45}, {"member": "n = 2 (Hf28Al2Nb2O64)", "r²SCAN+rVV10": -1.57, "r²SCAN": -1.57, "PBEsol": -1.5, "LDA": -1.58, "HSE06": -1.66}, {"member": "n = 4 (Hf24Al4Nb4O64)", "r²SCAN+rVV10": -2.09, "PBEsol": -2.0, "LDA": -1.56}], "agreement": {"margin": 0.015, "all methods": {"on_each_member's_sign": {"agree": 4, "disagree": 0}, "on_each_pair's_order": {"agree": 5, "disagree": 1}}, "PBEsol against r²SCAN+rVV10": {"on_each_member's_sign": {"agree": 4, "disagree": 0}, "on_each_pair's_order": {"agree": 6, "disagree": 0}, "mean_difference": 0.07, "mean_absolute_difference_as_percent_of_the_mean_size": 4.3, "mean_absolute_difference_in_changes_between_members_as_percent_of_their_mean_size": 4.7}, "LDA against r²SCAN+rVV10": {"on_each_member's_sign": {"agree": 4, "disagree": 0}, "on_each_pair's_order": {"agree": 5, "disagree": 1}, "mean_difference": 0.1, "mean_absolute_difference_as_percent_of_the_mean_size": 10.1, "mean_absolute_difference_in_changes_between_members_as_percent_of_their_mean_size": 85.6}, "r²SCAN against r²SCAN+rVV10": {"on_each_member's_sign": {"agree": 3, "disagree": 0}, "on_each_pair's_order": {"agree": 3, "disagree": 0}, "mean_difference": 0.07, "mean_absolute_difference_as_percent_of_the_mean_size": 4.7, "mean_absolute_difference_in_changes_between_members_as_percent_of_their_mean_size": 76.5}, "HSE06 against r²SCAN+rVV10": {"on_each_member's_sign": {"agree": 3, "disagree": 0}, "on_each_pair's_order": {"agree": 3, "disagree": 0}, "mean_difference": 0.0167, "mean_absolute_difference_as_percent_of_the_mean_size": 5.2, "mean_absolute_difference_in_changes_between_members_as_percent_of_their_mean_size": 111.8}}}, {"quantity": "the polar phase's d33 with its plane clamped, in pm/V", "methods_and_checks": ["DFT, for one domain at 0 K, from structures that the learned potential PET-MAD proposed. Each functional has its own relaxations. Signs are for an axis along the polarisation, as counted from the fluorite structure. This quantity wasn't checked against measurements in HfO2 or ZrO2."], "members": [{"member": "n = 0 (Hf32O64)", "r²SCAN+rVV10": -3.42, "r²SCAN": -3.1, "PBEsol": -3.42, "LDA": -3.64, "HSE06": -3.11}, {"member": "n = 1 (Hf30AlNbO64)", "r²SCAN+rVV10": -3.67, "r²SCAN": -3.47, "PBEsol": -3.69, "LDA": -3.83, "HSE06": -3.53}, {"member": "n = 2 (Hf28Al2Nb2O64)", "r²SCAN+rVV10": -3.9, "r²SCAN": -3.94, "PBEsol": -3.91, "LDA": -3.94, "HSE06": -4.2}, {"member": "n = 4 (Hf24Al4Nb4O64)", "note": "Its own record lists a doubt. The polar phase's softest strain has a modulus of 35 GPa in r²SCAN+rVV10, 31 GPa in PBEsol and 65 GPa in LDA, so the constants d that involve it are uncertain.", "r²SCAN+rVV10": -6.58, "PBEsol": -7.0, "LDA": -4.14}], "agreement": {"margin": 0.05, "all methods": {"on_each_member's_sign": {"agree": 4, "disagree": 0}, "on_each_pair's_order": {"agree": 6, "disagree": 0}}, "PBEsol against r²SCAN+rVV10": {"on_each_member's_sign": {"agree": 4, "disagree": 0}, "on_each_pair's_order": {"agree": 6, "disagree": 0}, "mean_difference": -0.113, "mean_absolute_difference_as_percent_of_the_mean_size": 2.6, "mean_absolute_difference_in_changes_between_members_as_percent_of_their_mean_size": 13.1}, "LDA against r²SCAN+rVV10": {"on_each_member's_sign": {"agree": 4, "disagree": 0}, "on_each_pair's_order": {"agree": 6, "disagree": 0}, "mean_difference": 0.505, "mean_absolute_difference_as_percent_of_the_mean_size": 16.3, "mean_absolute_difference_in_changes_between_members_as_percent_of_their_mean_size": 83.4}, "r²SCAN against r²SCAN+rVV10": {"on_each_member's_sign": {"agree": 3, "disagree": 0}, "on_each_pair's_order": {"agree": 3, "disagree": 0}, "mean_difference": 0.16, "mean_absolute_difference_as_percent_of_the_mean_size": 5.1, "mean_absolute_difference_in_changes_between_members_as_percent_of_their_mean_size": 75.0}, "HSE06 against r²SCAN+rVV10": {"on_each_member's_sign": {"agree": 3, "disagree": 0}, "on_each_pair's_order": {"agree": 3, "disagree": 0}, "mean_difference": 0.05, "mean_absolute_difference_as_percent_of_the_mean_size": 6.8, "mean_absolute_difference_in_changes_between_members_as_percent_of_their_mean_size": 127.1}}}, {"quantity": "the tetragonal phase's mean static permittivity", "methods_and_checks": ["DFT, for one domain at 0 K, from structures that the learned potential PET-MAD proposed. Each functional has its own relaxations. Against measurements, the static permittivity of stress-free cells in r²SCAN+rVV10 had errors of −31 to +145% (8 values) in HfO2 and its alloys and −11 to +27% (6 values) in ZrO2 and its alloys."], "members": [{"member": "n = 0 (Hf32O64)", "r²SCAN+rVV10": 79.6, "r²SCAN": 122.1, "PBEsol": 85.4, "LDA": 56.2, "HSE06": 81.3}, {"member": "n = 1 (Hf30AlNbO64)", "note": "In r²SCAN+rVV10, r²SCAN, PBEsol and HSE06 the tetragonal cell has distorted with the cell's own period, and only 23 to 70% of the Hf and Zr that could have eight bonds keep them. That can halve its permittivity. The other methods are in a less distorted form. In r²SCAN+rVV10 the tetragonal cell would deform if it were wholly free, so its permittivity is only that of a held cell. The other methods weren't tested for that.", "PBEsol": 30.2, "LDA": 62.0, "HSE06": 22.6}, {"member": "n = 2 (Hf28Al2Nb2O64)", "note": "In every method the tetragonal cell has distorted with the cell's own period, and only 18 to 50% of the Hf and Zr that could have eight bonds keep them. That can halve its permittivity. In r²SCAN+rVV10 the tetragonal cell would deform if it were wholly free, so its permittivity is only that of a held cell. The other methods weren't tested for that. The tetragonal phase's atoms moved further after its cell was relaxed, which leaves a stress of 0.4 GPa in LDA.", "PBEsol": 24.9, "LDA": 33.1, "HSE06": 22.4}, {"member": "n = 4 (Hf24Al4Nb4O64)", "note": "No value in r²SCAN+rVV10. It relaxed to a structure nearer to the polar phase."}]}, {"quantity": "the monoclinic phase's mean static permittivity", "methods_and_checks": ["DFT, for one domain at 0 K, from structures that the learned potential PET-MAD proposed. Each functional has its own relaxations. Against measurements, the static permittivity of stress-free cells in r²SCAN+rVV10 had errors of −31 to +145% (8 values) in HfO2 and its alloys and −11 to +27% (6 values) in ZrO2 and its alloys."], "members": [{"member": "n = 0 (Hf32O64)", "r²SCAN+rVV10": 17.3, "r²SCAN": 17.6, "PBEsol": 18.2, "LDA": 17.5, "HSE06": 17.0}, {"member": "n = 1 (Hf30AlNbO64)", "r²SCAN+rVV10": 17.8, "r²SCAN": 18.2, "PBEsol": 18.8, "LDA": 17.9, "HSE06": 17.6}, {"member": "n = 2 (Hf28Al2Nb2O64)", "r²SCAN+rVV10": 18.3, "r²SCAN": 18.7, "PBEsol": 19.3, "LDA": 18.4, "HSE06": 18.2}, {"member": "n = 4 (Hf24Al4Nb4O64)", "r²SCAN+rVV10": 19.1, "r²SCAN": 19.8, "PBEsol": 20.1, "LDA": 19.0, "HSE06": 18.8}], "agreement": {"margin": 0.2, "all methods": {"on_each_member's_sign": {"agree": 4, "disagree": 0}, "on_each_pair's_order": {"agree": 6, "disagree": 0}}, "r²SCAN against r²SCAN+rVV10": {"on_each_member's_sign": {"agree": 4, "disagree": 0}, "on_each_pair's_order": {"agree": 6, "disagree": 0}, "mean_difference": 0.45, "mean_absolute_difference_as_percent_of_the_mean_size": 2.5, "mean_absolute_difference_in_changes_between_members_as_percent_of_their_mean_size": 20.3}, "PBEsol against r²SCAN+rVV10": {"on_each_member's_sign": {"agree": 4, "disagree": 0}, "on_each_pair's_order": {"agree": 6, "disagree": 0}, "mean_difference": 0.975, "mean_absolute_difference_as_percent_of_the_mean_size": 5.4, "mean_absolute_difference_in_changes_between_members_as_percent_of_their_mean_size": 5.1}, "LDA against r²SCAN+rVV10": {"on_each_member's_sign": {"agree": 4, "disagree": 0}, "on_each_pair's_order": {"agree": 6, "disagree": 0}, "mean_difference": 0.075, "mean_absolute_difference_as_percent_of_the_mean_size": 0.7, "mean_absolute_difference_in_changes_between_members_as_percent_of_their_mean_size": 15.3}, "HSE06 against r²SCAN+rVV10": {"on_each_member's_sign": {"agree": 4, "disagree": 0}, "on_each_pair's_order": {"agree": 6, "disagree": 0}, "mean_difference": -0.225, "mean_absolute_difference_as_percent_of_the_mean_size": 1.2, "mean_absolute_difference_in_changes_between_members_as_percent_of_their_mean_size": 11.9}}}]}